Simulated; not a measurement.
{"formula": "Ba2Ir2Ga2B", "space_group": "C2/m", "property": "relaxed structure and formation energy", "method": {"name": "r²SCAN", "program": "our DFT code", "known_error": "On alloys and other crystals with few anions or none in our tests, it missed measured formation enthalpies by 0.05 eV per atom and volumes by 1.5% on average. Its competing phases and elements may have used any of our builds. Put on one zero, their energies agreed within 0.13 meV per atom in nine of ten, but about one magnetic run in fifty ended in another state."}, "notes": ["A learned potential took the relaxation's first steps, and DFT finished it. No distortion of lower symmetry was looked for, except any that an order of spins or orbitals brings, so the crystal may be unstable against one.", "The values with spin–orbit coupling rest on a further run, with no atom moved. All the others leave it out. In our tests on six compounds, our DFT code and VASP differed by 0.01 eV per atom on average in the coupling's effect on the formation energy.", "The hull is built from a list of measured and predicted phases of these elements, in the same method. Most of those were relaxed by a learned potential and then loosely by DFT, which in a few left the potential's cell as it was.", "In our tests the cohesive energies of 22 transition metals missed by 0.4 eV per atom on average, and a compound carries its elements' errors in proportion.", "The states at the Fermi level are averaged over about 0.1 eV.", "Our list of phases has no other structure of this formula, so none was compared."], "structure": {"cell": {"a": 11.987, "b": 4.466, "c": 8.032, "beta": 128.92}, "sites": [["Ba", "4i", 0.4357, 0, 0.6821], ["Ir", "4i", 0.1894, 0, 0.0793], ["Ga", "4i", 0.2033, 0, 0.7803], ["B", "2a", 0, 0, 0]], "relaxed_in": "r²SCAN", "before_relaxation": {"source": "a calculated one from the Alexandria database", "space_group": "C2/m", "cell": {"a": 12.082, "b": 4.505, "c": 8.075, "beta": 129.23}, "sites": [["Ba", "4i", 0.4356, 0, 0.6845], ["Ir", "4i", 0.1902, 0, 0.0809], ["Ga", "4i", 0.1989, 0, 0.7748], ["B", "2a", 0, 0, 0]]}}, "values": {"formation_energy_eV_per_atom": -0.61, "energy_above_hull_meV_per_atom": 0, "cohesive_energy_eV_per_atom": 4.92, "band_gap_eV": 0.0, "states_at_fermi_level_per_eV_per_atom": 0.53, "unenhanced_sommerfeld_coefficient_mJ_per_K2_per_mol_of_atoms": 1.25, "density_g_per_cm3": 8.03, "volume_Å3_per_atom": 23.9, "magnetic_order": "none", "formation_energy_with_spin_orbit_eV_per_atom": -0.599, "band_gap_with_spin_orbit_eV": 0.0, "states_at_fermi_level_with_spin_orbit_per_eV_per_atom": 0.56, "dimensions_of_bonding": 3, "is_polar": false, "nearest_neighbours_Å": {"Ir–B": 1.93, "Ir–Ga": 2.47, "Ba–B": 3.1}, "neighbours": {"Ba": "2 B at 3.10 Å, 6 Ga at 3.34 to 3.73 Å and 6 Ir at 3.50 to 3.81 Å", "Ir": "1 B at 1.93 Å, 3 Ga (2 at 2.47 and 1 at 2.51 Å), 2 Ir at 3.32 Å and 6 Ba at 3.50 to 3.81 Å", "Ga": "3 Ir (2 at 2.47 and 1 at 2.51 Å), 6 Ba at 3.34 to 3.73 Å, 2 B at 3.59 Å and 2 Ga at 3.71 Å [1 more B at 3.80 Å]", "B": "2 Ir at 1.93 Å (180° apart) and 4 Ba at 3.10 Å [BIr₂Ba₄ octahedron, uneven bonds, angles 85 to 95°]"}, "lowest_mixture_of_other_formulas": [{"formula": "Ba7Ir12B12", "space_group": "R-3m", "share_of_atoms": 0.369, "formation_energy_eV_per_atom": -0.597, "structure_is_from": "the Materials Project"}, {"formula": "BaIr2Ga2", "space_group": "Fddd", "share_of_atoms": 0.357, "formation_energy_eV_per_atom": -0.648, "structure_is_from": "OQMD"}, {"formula": "Ba5Ga6", "space_group": "P6_3/mcm", "share_of_atoms": 0.191, "formation_energy_eV_per_atom": -0.515, "structure_is_from": "the Materials Project"}, {"formula": "Ba8Ga7", "space_group": "P2_13", "share_of_atoms": 0.082, "formation_energy_eV_per_atom": -0.468, "structure_is_from": "the Materials Project"}], "energy_above_that_mixture_meV_per_atom": -21}, "notes_on_the_results": {"notes": ["The formation energy is relative to bcc Ba, fcc Ir, α-Ga and α-rhombohedral B.", "The relaxed crystal is itself among the listed phases, one from Alexandria.", "No moments survive from a start with parallel spins."]}, "run_times": {"relaxation_and_ground_state": ["The learned potential PET-MAD, first guess at the structure, which DFT may not use (7 atoms): 11 s on 4 vCPUs (AMD EPYC).", "Our DFT code, r²SCAN single point, 3 runs (7 atoms): from 12 s (240 k-points, light settings) to 16 s (240 k-points, spin-polarised, light settings) on 4 vCPUs (AMD EPYC), summing to 42 s.", "Our DFT code, r²SCAN single point (7 atoms, 576 k-points): 9 s on 16 vCPUs (AMD EPYC).", "Our DFT code, r²SCAN relaxation (7 atoms, 240 k-points, 6 steps): 12 s on 16 vCPUs (AMD EPYC).", "Our DFT code, r²SCAN single point with band energies (7 atoms, 288 k-points, bands at 347 k-points): 12 s on 16 vCPUs (AMD EPYC).", "Our DFT code, r²SCAN single point with density of states (7 atoms, 135 k-points, 1,080-point k-mesh for the density of states): 15 s on 16 vCPUs (AMD EPYC).", "Our DFT code, r²SCAN+SOC single point with density of states (7 atoms, 135 k-points, 1,080-point k-mesh for the density of states): 31 s on 16 vCPUs (AMD EPYC).", "Together these used 25 vCPU-minutes."]}}